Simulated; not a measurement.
{"formula": "HgZnSeS", "space_group": "R3m", "property": "phonon spectrum", "method": {"name": "harmonic phonons by finite displacements in r²SCAN+rVV10", "program": "The DFT code for the forces and phonopy 4.13 for the dynamical matrices, with our own scripts for the force constants, their interpolation and the sums", "known_error": "In our tests of r²SCAN on insulators without moments, the highest optical frequency at Γ, without any longitudinal shift, was typically 1.3% from the measured one (91 crystals) and the entropy at 298 K 1.2% (62), with nine in ten within about 6 and 4%, but one soft polar mode was 30% too low. Those tests had phonopy's usual interpolation, and not this one, which hasn't been tested against measurement. It's least sure for the softest sound waves, which it can make too stiff or too soft, and so for the displacements, above all in layers, chains or molecules."}, "notes": ["The force constants are from frozen waves at 4 distinct wavevectors, on a superlattice that is at least 8 Å across.", "The LO–TO splitting is from Born charges and ε∞ found by perturbation theory with r²SCAN.", "The optical frequencies at Γ are without the shift of the longitudinal modes.", "On a superlattice under 10 Å across the displacements may be off by 5% or more, since it has few of the long waves on which they rest.", "The sums over the modes are given whether or not the crystal survives to each temperature, and leave out anharmonicity and thermal expansion.", "An instability between the calculated wavevectors could be missed, as could a weak one to a uniform strain.", "The Debye temperature is that of a Debye spectrum with the same mean frequency, and can lie far from the usual one, which rests on the sound waves.", "Wavevectors q are in the reciprocal axes of the conventional cell.", "The values leave out spin–orbit coupling.", "The remaining notes are on the crystal's structure and ground state.", "Without spin–orbit coupling, a narrow gap in r²SCAN+rVV10 of a compound of Sb, Te, Hg or Tl can be too wide as well as too narrow."], "values": {"has_imaginary_modes": false, "highest_frequency_cm-1": 329, "optical_frequencies_at_gamma_cm-1": [32, 32, 126, 185, 192, 192, 213, 213, 301], "highest_longitudinal_frequency_at_gamma_cm-1": 329, "frequencies_at_zone_boundary_cm-1": {"q = (0, 1/2, 1)": [18, 23, 49, 58, 125, 157, 190, 195, 198, 250, 289, 304], "q = (0, 0, 3/2)": [20, 20, 39, 39, 74, 123, 195, 195, 199, 213, 213, 328], "q = (1/2, 0, 1/2)": [22, 39, 64, 66, 122, 152, 190, 196, 198, 251, 295, 309]}, "dispersion_cm-1": {"(ζ, 0, 0)": {"ζ = 0": [0, 0, 0, 32, 34, 126, 185, 192, 206, 213, 254, 301], "ζ = 3/8*": [20, 38, 59, 61, 119, 145, 185, 195, 204, 246, 288, 306], "ζ = 3/4*": [21, 28, 55, 61, 101, 129, 184, 196, 207, 232, 266, 310], "ζ = 9/8*": [19, 34, 41, 49, 69, 126, 188, 194, 202, 219, 236, 320], "ζ = 3/2": [18, 23, 49, 58, 125, 157, 190, 195, 198, 250, 289, 304]}, "(ζ, ζ, 0)": {"ζ = 0": [0, 0, 0, 32, 34, 126, 185, 192, 206, 213, 254, 301], "ζ = 1/6*": [25, 37, 56, 66, 100, 134, 182, 197, 207, 240, 276, 304], "ζ = 1/4*": [28, 40, 60, 91, 117, 144, 184, 195, 203, 260, 284, 306], "ζ = 1/3*": [23, 43, 56, 104, 122, 145, 184, 187, 206, 274, 278, 306], "ζ = 1/2": [18, 23, 49, 58, 125, 157, 190, 195, 198, 250, 289, 304]}, "(0, 0, ζ)": {"ζ = 0": [0, 0, 0, 32, 32, 134, 192, 192, 201, 213, 213, 329], "ζ = 3/8*": [9, 9, 26, 33, 33, 133, 192, 192, 200, 213, 213, 329], "ζ = 3/4*": [15, 15, 35, 35, 49, 130, 193, 193, 200, 213, 213, 329], "ζ = 9/8*": [19, 19, 38, 38, 67, 126, 194, 194, 199, 213, 213, 328], "ζ = 3/2": [20, 20, 39, 39, 74, 123, 195, 195, 199, 213, 213, 328]}}, "density_of_states": {"bin_width_cm-1": 20, "percent_of_modes": [2, 13, 12, 5, 3, 4, 7, 5, 0, 17, 8, 3, 5, 4, 5, 8, 0]}, "mean_frequency_cm-1": 153, "mean_frequency_by_element_cm-1": {"Hg": 59, "Zn": 144, "Se": 154, "S": 255}, "debye_temperature_of_the_mean_frequency_K": 294, "widest_gap_cm-1": 25, "branch_groups": [{"branches": 6, "range_cm-1": [0, 157], "kinetic_energy_percent": {"Hg": 47, "Zn": 30, "Se": 19}}, {"branches": 6, "range_cm-1": [182, 329], "kinetic_energy_percent": {"S": 45, "Se": 31, "Zn": 20}}], "zero_point_energy_meV_per_atom": 28.5, "vibrational_free_energy_meV_per_atom": {"50 K": 27, "100 K": 20, "200 K": -6, "298 K": -43, "600 K": -198, "1000 K": -463}, "vibrational_entropy_J_per_K_mol_atoms": {"50 K": 8.6, "100 K": 17.6, "200 K": 31.1, "298 K": 40.2, "600 K": 57.1, "1000 K": 69.7}, "isochoric_heat_capacity_J_per_K_mol_atoms": {"50 K": 9.7, "100 K": 16.5, "200 K": 22.0, "298 K": 23.5, "600 K": 24.6, "1000 K": 24.8}, "isochoric_specific_heat_at_298_K_J_per_g_K": 0.249, "mean_on_site_force_constant_N_per_m": {"Hg": 76, "Zn": 98, "Se": 127, "S": 131}, "rms_displacement_along_one_axis_at_298_K_Å": {"Hg": 0.187, "Zn": 0.134, "Se": 0.121, "S": 0.14}, "rms_displacement_along_one_axis_at_0_K_Å": {"Hg": 0.048, "Zn": 0.05, "Se": 0.044, "S": 0.054}, "rms_displacement_by_axis_at_298_K_Å": {"Hg": {"c": 0.189, "perpendicular to c": 0.187}, "Zn": {"c": 0.137, "perpendicular to c": 0.132}, "Se": {"c": 0.141, "perpendicular to c": 0.11}, "S": {"c": 0.124, "perpendicular to c": 0.147}}}, "structure": {"cell": {"a": 4.069, "c": 20.016}, "sites": [["Hg", "3a", 0, 0, 0], ["Zn", "3a", 0, 0, 0.4971], ["Se", "3a", 0, 0, 0.8687], ["S", "3a", 0, 0, 0.3819]], "relaxed_in": "r²SCAN+rVV10", "starting_structure": "a calculated one from the Alexandria database"}, "ground_state": {"method": "r²SCAN+rVV10", "program": "dft", "energy_above_hull_meV_per_atom": 84, "magnetic_order": "none"}, "notes_on_the_results": {"notes": ["For the interpolation, each force constant, apart from the dipoles' part, which is summed by Ewald's method, is shared among its pair's periodic images, with weights that fall as the seventh power of their distance, and the shares are then adjusted to meet Born and Huang's conditions of rotational invariance and zero stress. That leaves the modes at the superlattice's own wavevectors as they were calculated.", "The zone's boundary is listed only where a wave doubles the cell. The softest mode there has 93% of its kinetic energy on Hg, and moves the atoms mostly perpendicular to c. Hg moves furthest.", "The dispersion's lines are in the reciprocal axes of the conventional cell, and run from Γ up to the wave that doubles the primitive cell. A point with * is interpolated, which is least sure for the lowest branches, and can make a real mode imaginary, or an imaginary one real. At ζ = 0 the longitudinal modes have their shift for that direction. On a superlattice under 10 Å across, a low mode with * can be off by half or more, as one was in our test of HfVGe."]}, "run_times": {"this_property": ["r²SCAN+rVV10 single point (4 atoms, 600 k-points): 16 s on 4 vCPUs (AMD EPYC).", "r²SCAN+rVV10 single point, 28 runs: from 11 s (4 atoms, 600 k-points) to 23 s (8 atoms, 300 k-points) on 16 vCPUs (AMD EPYC), summing to 8.4 min.", "r²SCAN DFPT permittivity and Born charges with their ground state (4 atoms, 500 k-points, further k-points of its own for the field's response): 37 s on 4 vCPUs (AMD EPYC 9R45).", "phonopy, phonon spectrum and thermal properties from given force constants (4 atoms): 3 s on 4 vCPUs (AMD EPYC).", "phonopy, phonon spectrum and thermal properties from given force constants (4 atoms): 3 s on 1 vCPU (Intel Xeon).", "phonopy, phonon density of states from given force constants (4 atoms): 1 s on 1 vCPU (Intel Xeon).", "phonopy, phonon dispersion from given force constants (4 atoms): 1 s on 1 vCPU (Intel Xeon).", "Together these used 2.3 vCPU-hours."]}}